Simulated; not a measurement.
{"formula": "Ba3CuRu2O9", "space_group": "C2/m", "property": "magnetic ground state among collinear orders", "method": {"name": "r²SCAN", "program": "dft", "known_error": "On insulators without a U in our tests, it told rightly whether a magnet has a net moment or is an antiferromagnet in 124 of 135, missed measured ordered moments by 0.4 μB on average, and gave an order to 9 of 22 that really have none. Its competing phases and elements may have used any of our builds. Put on one zero, their energies agreed within 0.13 meV per atom in nine of ten, but about one magnetic run in fifty ended in another state."}, "notes": ["The moments are spins alone, and a site's is that within a sphere whose radius is about 0.4 of its atom's shortest bond. That holds only a third to three quarters of a 4d or 5d ion's spin.", "A label such as O4 counts that element's sites, in the structure's order.", "r²SCAN binds monovalent Cu in oxides too weakly against divalent Cu and the metal, by about 0.1 eV for each Cu atom in our test against measurement. So it makes Cu₂O unstable against CuO and Cu, though the real one is stable."], "caution": "Some of these results are doubtful; see the notes after them.", "values": {"magnetic_order": "antiferromagnetic", "kind_of_order_is_decided_in_this_method": false, "net_moment_μB_per_formula_unit": 0.0, "site_moments_μB": {"Cu": [0.69, -0.69], "Ru": [1.38, -1.38], "O4": [0.21, -0.21], "O3": [0.19, -0.19]}, "list_of_orders": [{"order": "the ground state's order (spins opposed in none of the Cu–Ru pairs at 3.92 Å, all of the Ru–Ru pairs at 4.01 Å, all at 4.15 Å and none of the Cu–Ru pairs at 4.18 Å)", "energy_meV_per_magnetic_atom": -71}, {"order": "spins opposed in half of the Cu–Ru pairs at 3.92 Å, all of the Ru–Ru pairs at 4.01 Å, all at 4.15 Å and none of the Cu–Ru pairs at 4.18 Å", "energy_meV_per_magnetic_atom": -70}, {"order": "spins opposed in none of the Cu–Ru pairs at 3.92 Å, all of the Ru–Ru pairs at 4.01 Å, none at 4.15 Å and all of the Cu–Ru pairs at 4.18 Å", "energy_meV_per_magnetic_atom": -60}, {"order": "spins opposed in all of the Cu–Ru pairs at 3.92 Å, all of the Ru–Ru pairs at 4.01 Å, all at 4.15 Å and all of the Cu–Ru pairs at 4.18 Å", "energy_meV_per_magnetic_atom": -48}, {"order": "parallel spins", "energy_meV_per_magnetic_atom": 0}, {"order": "Cu opposed to Ru (spins opposed in all of the Cu–Ru pairs at 3.92 Å, none of the Ru–Ru pairs at 4.01 Å, none at 4.15 Å and all of the Cu–Ru pairs at 4.18 Å)", "energy_meV_per_magnetic_atom": 28}]}, "structure": {"cell": {"a": 10.058, "b": 5.585, "c": 6.997, "beta": 93.29}, "sites": [["Ba", "2a", 0, 0, 0], ["Ba", "4i", 0.3321, 0, 0.6629], ["Cu", "2c", 0, 0, 0.5], ["Ru", "4i", 0.3374, 0, 0.1688], ["O", "2b", 0, 0.5, 0], ["O", "4e", 0.25, 0.25, 0], ["O", "4i", 0.1876, 0, 0.3176], ["O", "8j", 0.0784, 0.2526, 0.6729]], "relaxed_in": "r²SCAN", "starting_structure": "a calculated one from the Alexandria database"}, "ground_state": {"method": "r²SCAN", "program": "dft", "energy_above_hull_meV_per_atom": 15}, "notes_on_the_results": {"notes": ["By their coarse meshes of k-points, the list's energies can be several meV off.", "The crystal's relaxation began in space group P-3m1 with 15 atoms in the primitive cell, and didn't keep that symmetry.", "The crystal lies 15 meV per atom above another structure of this formula, one from the Materials Project in space group P2_1/m.", "The magnetic order is undecided, since the states that were compared may fill their orbitals differently. The values are for the one that ends lowest. Spins are parallel out to 3.92 Å, and opposed in all of the Ru–Ru pairs at 4.00 Å and in all at 4.14 Å. The spins form (001) layers 2.4 Å apart, three up and three down. The pairs that O bridges at over 140° are Cu–O–Ru at 3.92 Å (177°) and 4.22 Å (179°), all parallel; and Ru–O–Ru at 4.00 Å (180°) and 4.14 Å (180°), all opposed.", "This is the lowest state found from 24 collinear starts. The list's distances and energies, per Cu or Ru atom, are from rougher runs with fewer k-points, on one structure close to the final one. With the two compared states relaxed and with the full k-points, this state lies 69 meV per Cu or Ru atom below parallel spins. The list leaves out further states, from −59 up. In the list, the states at −70, 0 and +28 are metals.", "The starting structure's symmetry leaves electrons in a partly filled degenerate level, so strains that split it were tried too, and led to this state. Parallel spins weren't found with it split alike, so the difference between the two isn't a coupling of spins alone.", "Without a U, the gap in r²SCAN of a compound with moments on an open d shell can be several times too narrow.", "The ground state leaves out spin–orbit coupling, which is strong on Ru, and can change or remove the moments, and with them the order and any gap."]}}